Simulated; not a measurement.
{"formula": "Mg3In12Bi", "space_group": "P4/mmm", "property": "orbital make-up of the electronic states", "method": {"name": "r²SCAN, with Löwdin's projections of the states", "program": "our DFT code", "known_error": "In our tests on 61 crystals, our DFT code and VASP agreed within 0.05 eV on a centre and 1 point on a share nine times in ten, but another choice of orbitals often changes a share by 10 to 60% of itself, and typically moves a centre by 0.1 eV, or by 0.3 for an early metal's d and 0.7 for a metal's p."}, "notes": ["Our DFT code projects the states on free atoms' orbitals, made orthogonal by Löwdin's method, and our own script averages over energy, so counts and shares are approximate.", "A shell's centre is the mean energy of the middle 80% of its filled states, over all its element's atoms, and its marks are the means around their 10% and 90% points. Its count includes its share of the bonds, so a formally empty shell has one too.", "Energies are from the Fermi level, and states are counted down to −17 eV. A shell may have gaps between its marks, so its centre is a mean and needn't be a level. Weight in a distant band can pull a mark far out, and the centre too.", "Densities of states are of both spins, and are converged to about 5%, except beside narrow peaks and in dips. Those at the Fermi level are averaged over about 0.1 eV, so beside a steep edge they take in its tail.", "The rest of the states lies in shells that aren't named, such as most elements' outer s, or in no orbital, as between the atoms. Most metals' empty p shells aren't projected on, so their neighbours' counts and shares take in part of that weight.", "These states are calculated without spin–orbit coupling, which would split Bi 6p and In 5p."], "values": {"filled_shells": {"In 5s": {"electrons_per_atom": 1.3, "centre_eV": -4.81, "lower_mark_eV": -8.4, "upper_mark_eV": -1.0}, "In 5p": {"electrons_per_atom": 2.0, "centre_eV": -3.45, "lower_mark_eV": -7.8, "upper_mark_eV": -0.6}, "Bi 6s": {"electrons_per_atom": 1.8, "centre_eV": -10.66, "lower_mark_eV": -11.9, "upper_mark_eV": -4.1}, "Bi 6p": {"electrons_per_atom": 3.0, "centre_eV": -2.92, "lower_mark_eV": -6.6, "upper_mark_eV": -0.5}}, "states_at_the_fermi_level_per_eV_per_atom": 0.41, "mean_states_per_eV_per_atom_in_ranges_from_the_fermi_level": {"−1.5 to 0 eV": 0.42, "−0.3 to 0 eV": 0.42, "0 to 0.3 eV": 0.42, "0 to 1.5 eV": 0.45}, "shares_at_the_fermi_level_percent": {"In 5p": 56, "In 5s": 23, "Bi 6p": 10, "Bi 6s": 1, "the rest": 11}, "states_at_the_fermi_level_per_eV_per_atom_of_its_element": {"In 5s": 0.12, "In 5p": 0.31, "Bi 6s": 0.042, "Bi 6p": 0.62}}, "structure": {"cell": {"a": 4.55, "c": 19.518}, "sites": [["Mg", "1a", 0, 0, 0], ["Mg", "2g", 0, 0, 0.2396], ["In", "1c", 0.5, 0.5, 0], ["In", "1d", 0.5, 0.5, 0.5], ["In", "2h", 0.5, 0.5, 0.2395], ["In", "4i", 0, 0.5, 0.1198], ["In", "4i", 0, 0.5, 0.3613], ["Bi", "1b", 0, 0, 0.5]], "relaxed_in": "r²SCAN", "starting_structure": "a calculated one from the Alexandria database"}, "ground_state": {"method": "r²SCAN", "program": "our DFT code", "energy_above_hull_meV_per_atom": 59, "magnetic_order": "none"}, "notes_on_the_results": {"notes": ["Within 1.5 eV of the Fermi level the density of states, per eV and atom and averaged over about 0.1 eV, is highest (0.49) at +1.45 eV. Within 1.5 eV of the Fermi level it is lowest (0.40) at −1.30 eV."]}, "run_times": {"this_property": ["Our DFT code, r²SCAN single point with density of states (16 atoms, 192 k-points, 900-point k-mesh for the density of states): 60 s on 16 vCPUs (Intel Xeon)."]}}